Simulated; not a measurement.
{"material": "amorphous Si₆₆Mg₃₄ oxynitride with 21% N", "family": "silicate glasses and oxynitrides", "design": {"base": "Si", "second": "Mg", "second_percent": 34, "third": null, "third_percent": 0, "fourth": null, "fourth_percent": 0, "nitrogen": 21}, "nominal_atomic_percent": {"Mg": 13.59, "N": 12.61, "O": 47.43, "Si": 26.38}, "method": "One cell of this glass, which learned potentials quenched from the melt and DFT then relaxed. One cell's values scatter about the glass's. Springs kept the hot anions from pairing. So fast a quench leaves more disorder than a real glass has, and the composition may really crystallise or unmix. VASP then calculated the cells in r²SCAN+rVV10 at one k-point, without spin. A cell counts as relaxed if no force is over 0.15 eV/Å. A learned potential proposes how the ions follow a strain or a field, and directions in which it slides are pinned. That can leave one cell's modulus a fifth too high. The moduli are Voigt's averages, an upper bound. Neighbours are counted within 1.32 times the cation's usual distance to its three nearest anions, and their means are over the cations. The mean bond length averages each kind of bond's median. The formation energy is from the elements' crystals and molecules, whose runs had their own cutoff and k-meshes, with no correction. The electrons' responses are plain r²SCAN's. The spectrum is of independent electrons on a finer mesh, with the empty bands raised by HSE06's shift. Tauc's line is fitted where α is 30,000 to 200,000 per cm, and no gap is given where it ends well below the cells' lowest transitions. The index is at 633 nm, from ε∞ in a finite field, with that spectrum's dispersion.", "check_against_measurements": {"summary": "Against measurements on dense films and bulk glasses of oxides and oxynitrides, this method's mean error, and its root-mean-square error in a change, were: density 1% low and 5% (45 cases); Young's modulus 18% low and 21% (29 cases); index 1% high and 3% (34 cases); dielectric constant κ 3% low and 37% (76 cases); Tauc gap 13% low and 23% (31 cases, and 1 with no value). Over amorphous materials of all sorts, they were 1% high and 2% for 50 bond lengths, and 1% high and 13% for 53 coordination numbers. No formation energy or thermal conductivity was compared.", "properties": {"density": {"bar": "met", "least_change_taken_as_resolved": "12%"}, "Young's modulus": {"bar": "missed, with an error in a change of 21% (23% among films), against a bar of 11% and 64% for predicting no change", "least_change_taken_as_resolved": "26%"}, "refractive index": {"bar": "missed, with an error in a change of 4.1% among films, against a bar of 3.5% and 19% for predicting no change", "least_change_taken_as_resolved": "7%"}, "dielectric constant κ": {"bar": "missed, with an error in a change of 37% (45% among films), against a bar of 15% and 90% for predicting no change", "least_change_taken_as_resolved": "57%"}, "Tauc gap": {"bar": "missed, with an error in a change of 23%, against a bar of 9% and 39% for predicting no change", "least_change_taken_as_resolved": "26%"}, "mean bond length": {"bar": "missed, with an error in a change of 2.7% among films, against a bar of 2% and 22% for predicting no change", "least_change_taken_as_resolved": "4%"}, "mean coordination number": {"bar": "missed, with an error in a change of 13% (15% among films), against a bar of 10% and 69% for predicting no change", "least_change_taken_as_resolved": "17%"}}}, "atoms_in_the_cell": {"Mg": 13, "N": 12, "O": 45, "Si": 25}, "density_g_per_cm3": 2.749, "youngs_modulus_gpa": 104.532, "mean_coordination": 4.237, "mean_bond_length_angstrom": 1.812, "formation_energy_ev_per_atom": -2.552, "static_dielectric_constant": 7.517, "refractive_index": 1.661, "tauc_gap_ev": 5.585, "bulk_modulus_gpa": 66.07, "shear_modulus_gpa": 42.276, "electronic_dielectric_constant": 2.714, "hse06_gap_between_levels_at_gamma_ev": 5.223, "failures": [], "structure_from_the_learned_potential": {"cubic_cell_side_angstrom": 10.509, "positions_angstrom": {"Mg": [[4.705, 7.232, 2.543], [7.73, 9.008, 3.058], [7.101, 5.139, 3.663], [4.288, 2.978, 10.143], [3.811, 1.038, 8.143], [7.392, 0.817, 10.095], [7.334, 3.93, 10.123], [4.191, 3.931, 3.338], [9.748, 6.909, 3.98], [0.424, 10.155, 10.076], [1.551, 7.771, 4.807], [3.502, 8.064, 0.2], [7.202, 5.204, 7.401]], "N": [[2.519, 7.547, 7.288], [1.362, 0.158, 1.319], [3.883, 3.132, 5.284], [6.639, 6.265, 5.56], [6.219, 0.826, 8.285], [8.07, 2.931, 8.494], [10.49, 3.03, 2.083], [6.917, 9.755, 0.932], [5.576, 7.255, 0.654], [0.097, 5.989, 1.401], [4.282, 9.714, 7.473], [4.284, 5.413, 6.734]], "O": [[1.989, 8.773, 9.788], [9.48, 0.91, 9.573], [1.301, 6.186, 3.821], [5.647, 1.032, 2.578], [10.069, 1.886, 7.067], [8.031, 1.992, 2.046], [3.245, 1.279, 10.027], [10.023, 5.183, 7.547], [4.579, 4.669, 0.465], [0.067, 7.568, 8.502], [1.405, 3.76, 6.418], [4.776, 5.749, 3.844], [4.013, 6.609, 9.238], [1.602, 2.468, 4.094], [2.034, 5.174, 8.469], [10.209, 8.777, 0.916], [2.957, 2.147, 1.904], [8.553, 7.403, 2.404], [6.081, 3.599, 2.91], [4.208, 7.753, 5.321], [8.312, 7.034, 7.247], [5.658, 8.906, 3.085], [6.661, 9.005, 6.534], [9.622, 0.189, 2.679], [6.412, 8.723, 9.035], [8.363, 4.56, 1.016], [4.05, 3.014, 8.107], [7.777, 1.256, 6.186], [2.305, 9.452, 5.552], [2.177, 1.314, 6.445], [2.839, 7.024, 1.76], [0.367, 3.206, 8.975], [9.043, 5.006, 3.505], [1.044, 9.872, 7.784], [0.625, 8.675, 3.372], [8.343, 8.268, 4.757], [10.358, 0.05, 5.491], [9.315, 2.147, 4.374], [6.221, 3.378, 6.746], [4.019, 10.001, 1.26], [8.292, 7.45, 10.38], [2.304, 4.454, 2.317], [0.025, 7.214, 5.858], [6.374, 5.346, 9.171], [6.189, 2.413, 0.39]], "Si": [[9.606, 2.221, 8.615], [7.033, 2.043, 7.444], [5.216, 5.897, 10.183], [1.648, 6.041, 2.271], [2.296, 2.719, 5.541], [9.444, 1.822, 2.788], [9.329, 1.319, 5.746], [0.844, 4.276, 7.84], [2.866, 0.718, 0.994], [4.567, 3.677, 6.718], [1.467, 8.359, 8.357], [0.353, 9.684, 2.197], [3.228, 6.108, 7.895], [9.919, 6.782, 7.239], [6.456, 2.33, 2.015], [3.516, 8.701, 6.46], [5.936, 9.706, 7.819], [9.602, 4.628, 1.998], [6.837, 8.261, 0.042], [1.631, 2.968, 2.537], [1.252, 10.495, 6.289], [5.555, 10.038, 1.932], [4.965, 6.282, 5.385], [9.426, 7.311, 1.061], [7.466, 7.727, 5.959]]}}, "structure_relaxed_by_dft": {"cubic_cell_side_angstrom": 10.481, "positions_angstrom": {"Mg": [[4.687, 7.219, 2.547], [7.728, 8.995, 3.055], [7.1, 5.12, 3.666], [4.283, 2.965, 10.105], [3.764, 1.049, 8.108], [7.375, 0.804, 10.081], [7.312, 3.924, 10.094], [4.181, 3.915, 3.305], [9.737, 6.903, 3.978], [0.424, 10.152, 10.048], [1.574, 7.729, 4.8], [3.502, 8.058, 0.206], [7.189, 5.177, 7.386]], "N": [[2.514, 7.532, 7.267], [1.358, 0.182, 1.331], [3.87, 3.119, 5.255], [6.629, 6.256, 5.539], [6.214, 0.833, 8.281], [8.053, 2.953, 8.454], [10.464, 3.013, 2.061], [6.907, 9.725, 0.946], [5.561, 7.236, 0.664], [0.106, 5.968, 1.384], [4.262, 9.707, 7.458], [4.273, 5.406, 6.714]], "O": [[1.995, 8.775, 9.767], [9.439, 0.91, 9.553], [1.286, 6.154, 3.818], [5.626, 1.037, 2.581], [10.039, 1.864, 7.044], [8.013, 1.971, 2.013], [3.233, 1.266, 9.996], [9.986, 5.162, 7.514], [4.567, 4.645, 0.485], [0.076, 7.525, 8.51], [1.388, 3.751, 6.375], [4.758, 5.73, 3.829], [3.99, 6.586, 9.229], [1.59, 2.412, 4.067], [2.027, 5.155, 8.441], [10.194, 8.753, 0.906], [2.985, 2.146, 1.899], [8.541, 7.385, 2.402], [6.081, 3.596, 2.908], [4.188, 7.739, 5.299], [8.284, 7.03, 7.245], [5.647, 8.88, 3.097], [6.63, 8.984, 6.523], [9.588, 0.17, 2.679], [6.376, 8.702, 9.023], [8.33, 4.555, 1.02], [4.032, 3.009, 8.081], [7.741, 1.254, 6.163], [2.29, 9.428, 5.536], [2.162, 1.31, 6.438], [2.834, 7.009, 1.76], [0.379, 3.184, 8.943], [9.036, 4.991, 3.502], [1.013, 9.84, 7.762], [0.639, 8.633, 3.364], [8.337, 8.261, 4.755], [10.319, 0.047, 5.455], [9.271, 2.146, 4.35], [6.202, 3.381, 6.722], [4.014, 9.966, 1.26], [8.271, 7.431, 10.346], [2.301, 4.434, 2.321], [0.032, 7.212, 5.857], [6.346, 5.331, 9.145], [6.168, 2.405, 0.38]], "Si": [[9.573, 2.218, 8.589], [7.01, 2.049, 7.426], [5.197, 5.879, 10.17], [1.647, 6.017, 2.265], [2.285, 2.703, 5.508], [9.421, 1.808, 2.766], [9.289, 1.312, 5.72], [0.84, 4.259, 7.805], [2.87, 0.716, 0.998], [4.548, 3.669, 6.688], [1.464, 8.337, 8.344], [0.361, 9.652, 2.194], [3.221, 6.095, 7.874], [9.889, 6.766, 7.234], [6.441, 2.327, 2.006], [3.509, 8.692, 6.443], [5.913, 9.696, 7.81], [9.581, 4.613, 1.991], [6.819, 8.239, 0.051], [1.629, 2.942, 2.518], [1.231, 10.466, 6.267], [5.547, 10.012, 1.943], [4.954, 6.271, 5.366], [9.41, 7.287, 1.05], [7.446, 7.718, 5.948]]}}, "run_times": ["melt and quench on the learned potential PET-MAD-S 1.6 (with VASP's single points, to correct its pressure), 6 runs (95 to 98 atoms): 4,738 to 7,248 s each on 4 vCPUs (AMD EPYC).", "r²SCAN+rVV10 relaxation in VASP, 6 runs (95 to 98 atoms): 238 to 445 s each on 16 vCPUs (AMD EPYC).", "r²SCAN response to a field in VASP, 4 runs (95 to 98 atoms): 429 to 1,018 s each on 16 vCPUs (AMD EPYC, Intel Xeon).", "r²SCAN+rVV10 force constants in VASP, 4 runs (95 to 98 atoms): 399 to 556 s each on 16 vCPUs (AMD EPYC, Intel Xeon).", "r²SCAN+rVV10 elastic constants in VASP, 6 runs (95 to 98 atoms): 574 to 1,070 s each on 16 vCPUs (AMD EPYC, Intel Xeon).", "HSE06 levels in VASP, 4 runs (95 to 98 atoms): 98 to 188 s each on 16 vCPUs (AMD EPYC).", "r²SCAN optical spectrum in VASP, 4 runs (95 to 98 atoms): 464 to 480 s each on 16 vCPUs (AMD EPYC)."]}